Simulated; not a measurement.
{"formula": "Ca2AgIn", "space_group": "Fm-3m", "property": "relaxed structure and formation energy", "method": {"name": "r²SCAN", "program": "dft", "known_error": "On alloys and other crystals with few anions or none in our tests, it missed measured formation enthalpies by 0.05 eV per atom and volumes by 1.5% on average. Its competing phases and elements may have used any of our builds. Put on one zero, their energies agreed within 0.13 meV per atom in nine of ten, but about one magnetic run in fifty ended in another state."}, "notes": ["A learned potential took the relaxation's first steps, and DFT finished it. No distortion of lower symmetry was looked for, except any that an order of spins or orbitals brings, so the crystal may be unstable against one.", "The hull is built from a list of measured and predicted phases of these elements, in the same method. Most of those were relaxed by a learned potential and then loosely by DFT, which in a few left the potential's cell as it was.", "In our tests the cohesive energies of 22 transition metals missed by 0.4 eV per atom on average, and a compound carries its elements' errors in proportion.", "The states at the Fermi level are averaged over about 0.1 eV.", "The formation energy is relative to fcc Ca, fcc Ag and tetragonal In."], "structure": {"cell": {"a": 7.538}, "sites": [["Ca", "8c", 0.25, 0.25, 0.25], ["Ag", "4a", 0, 0, 0], ["In", "4b", 0.5, 0.5, 0.5]], "relaxed_in": "r²SCAN", "before_relaxation": {"source": "a calculated one from the Alexandria database", "space_group": "Fm-3m", "cell": {"a": 7.576}, "sites": [["Ca", "8c", 0.25, 0.25, 0.25], ["Ag", "4a", 0, 0, 0], ["In", "4b", 0.5, 0.5, 0.5]]}}, "values": {"formation_energy_eV_per_atom": -0.415, "energy_above_hull_meV_per_atom": 30, "cohesive_energy_eV_per_atom": 2.77, "band_gap_eV": 0.0, "states_at_fermi_level_per_eV_per_atom": 0.59, "unenhanced_sommerfeld_coefficient_mJ_per_K2_per_mol_of_atoms": 1.4, "density_g_per_cm3": 4.7, "volume_Å3_per_atom": 26.77, "magnetic_order": "none", "dimensions_of_bonding": 3, "is_polar": false, "nearest_neighbours_Å": {"Ca–Ag": 3.26, "Ca–In": 3.26}, "neighbours": {"Ca": "4 In at 3.26 Å, 4 Ag at 3.26 Å and 6 Ca at 3.77 Å", "Ag": "8 Ca at 3.26 Å and 6 In at 3.77 Å", "In": "8 Ca at 3.26 Å and 6 Ag at 3.77 Å"}, "lowest_mixture_of_other_formulas": [{"formula": "CaAg", "space_group": "Cmcm", "share_of_atoms": 0.5, "formation_energy_eV_per_atom": -0.306, "structure_is_from": "the Materials Project"}, {"formula": "CaIn", "space_group": "I4/mmm", "share_of_atoms": 0.5, "formation_energy_eV_per_atom": -0.586, "structure_is_from": "the Materials Project"}], "energy_above_that_mixture_meV_per_atom": 30}, "notes_on_the_results": {"notes": ["Another structure of this formula, one from Alexandria in space group P2/m, lies 10 meV per atom below the crystal. That structure has a formation energy of −0.425 eV per atom and 26.7 Å³ per atom, and is listed with 8 atoms in its primitive cell. On its own mesh of k-points, that structure's gap is zero in r²SCAN.", "No lower state came from starting with parallel or opposed spins."]}, "run_times": {"relaxation_and_ground_state": ["The learned potential PET-MAD, first guess at the structure, which DFT may not use (4 atoms): 10 s on 4 vCPUs (Intel Xeon).", "r²SCAN single point, 8 runs: from 4 s (4 atoms, 7×7×7 k-mesh, spin-polarised, light settings) to 38 s (8 atoms, 256 k-points, spin-polarised, light settings) on 4 vCPUs, summing to 1.7 min.", "r²SCAN relaxation, 2 runs (4 atoms, 4 steps): 6 s (7×7×7 k-mesh) and 18 s (2,000 k-points) on 4 vCPUs.", "r²SCAN single point with band energies (4 atoms, 432 k-points, bands at 83 k-points): 6 s on 4 vCPUs (AMD EPYC).", "Together these used 9.4 vCPU-minutes."]}}